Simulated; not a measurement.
{"formula": "LiVO2(TeO3)", "space_group": "P2_12_12_1", "property": "point defect", "of": {"defect": "Te vacancy"}, "method": {"name": "r²SCAN supercell at one k-point, searched from several starting structures in PBEsol, corrected for its size, and set against HSE06's band edges", "program": "VASP 6.6.1, with our DFT code for the band edges and the permittivity, and pydefect 0.10.1 for the correction"}, "notes": ["Charges from +2 to −4 were calculated, in a supercell of 64 atoms whose images lie 9.8 Å apart. There, at one mean-value k-point, away from Γ, VASP relaxed 48 defect structures with PBEsol, and then, with r²SCAN, the best at each charge that the defect held. A relaxation stops, often at its first step in the second functional, once it is predicted to gain under 4 meV more in the first or 8 meV in the second, and that gain is counted. One that runs out of steps may have up to 50 meV left. The size correction (after Kumagai and Oba) uses a static permittivity of 11 to 21 by axis.", "Each charge's spin was chosen at a k-point that splits degenerate levels, and in PBEsol unless another came close there, so a higher one may be the true one. Only the nearest neighbours are listed, so longer bonds may be left out.", "The remaining notes are on the crystal's structure and ground state.", "In a chromate or an alkali metal's vanadate, the gap in r²SCAN can be too wide, as four were by 15 to 23% in our tests."], "caution": "Some of these results are doubtful; see the notes after them.", "values": {"stable_charges": null, "transition_levels": null, "formation_energy_with_fermi_level_at_valence_band_top_eV": null, "formation_energy_with_fermi_level_in_mid_gap_eV": null}, "structure": {"cell": {"a": 5.132, "b": 8.331, "c": 9.577}, "sites": [["Li", "4a", 0.037, 0.1195, 0.0262], ["V", "4a", 0.0419, 0.4767, 0.1482], ["Te", "4a", 0.037, 0.1845, 0.6466], ["O", "4a", 0.1589, 0.508, 0.3094], ["O", "4a", 0.1647, 0.0238, 0.5312], ["O", "4a", 0.1843, 0.6758, 0.0811], ["O", "4a", 0.2156, 0.1006, 0.8077], ["O", "4a", 0.2124, 0.3244, 0.0897]], "relaxed_in": "r²SCAN", "starting_structure": "a calculated one from the Materials Project"}, "ground_state": {"method": "r²SCAN", "program": "our DFT code", "energy_above_hull_meV_per_atom": 0, "magnetic_order": "none"}, "notes_on_the_results": {"notes": ["The band edges are HSE06's, by our DFT code, 4.0 eV apart. Aligned by the mean electrostatic potential, HSE06's valence-band top lies 0.52 eV below r²SCAN's, and its conduction-band bottom 0.55 eV above r²SCAN's, whose gap is 2.95 eV with the supercell's settings. These values leave out spin–orbit coupling, which hardly changes the ground state's gap. Unless it is said below, a deep level stays put while those edges move, so its depth changes by that edge's shift.", "The defect's levels aren't settled, since at a charge of −4 the whole cell rearranged. Started from the same rearrangement, the perfect supercell gains nothing that matters in PBEsol, so the rearrangement is the defect's own, and reaches too far for this cell.", "The study goes on without counting those runs of the defect, so none of the numbers below is settled. That leaves no calculated state at a charge of −4, though one there may be stable. It may lie far lower, so any formation energy below may be far too high, and any charge beyond those that were calculated is a guess. As the Fermi level rises through the gap, the defect's charge goes from +2 to +1, then 0, then −1, then −2. (+2/+1) lies 0.67 eV above the valence-band top and 3.35 eV below the conduction-band bottom. (+1/0) lies 1.34 eV above the valence-band top and 2.68 eV below the conduction-band bottom. (0/−1) lies 1.80 eV above the valence-band top and 2.22 eV below the conduction-band bottom. (−1/−2) lies 2.23 eV above the valence-band top and 1.79 eV below the conduction-band bottom.", "At a charge of −2, one O atom nearby moves 1.4 Å away from the site, and then has 1 O at 1.48 Å, while one other O atom moves 1.0 Å. At a charge of −1, with one unpaired electron and 92% of the atoms' spin on two O, its 3 nearest O (at first 1.86 to 1.95 Å away) move by up to 0.3 Å outwards and 0.2 Å inwards, and two O have formed a bond of 1.32 Å. At a charge of 0, with two unpaired electrons and 93% of the atoms' spin on two O, one O atom nearby moves 1.4 Å towards the site, and then has 1 O at 1.22 Å. At a charge of +1, with one unpaired electron and 78% of the atoms' spin on two O, one O atom nearby moves 2.3 Å, into the empty site, and then has 2 O at 1.32 to 1.41 Å. At a charge of +2, one O atom nearby moves 2.3 Å, into the empty site, and then has 2 O at 1.28 to 1.50 Å, while one other O atom moves 1.3 Å towards the site.", "Formation energy, not settled: 4.46 eV with the Fermi level in mid-gap (2.67 eV at the valence-band top and 0.66 eV at the conduction-band bottom), under the conditions of growth that favour the defect most, with a chemical potential, counted from the element at 0 K, of −1.05 eV for Te, in equilibrium with O₂ gas at 1000 K and 1 bar and solid LiVO₃ from the Materials Project. Under the conditions that favour it least, it costs 1.05 eV more.", "At a charge of 0 the defect can capture an electron from the conduction-band bottom, which frees 2.22 eV. Its luminescence isn't settled, since its levels aren't, so these numbers are only for information. The atoms then move, by 6.4 amu^½ Å in mass-weighted distance, and give 1.56 eV to phonons, so the emission peaks at 0.66 eV. Of that relaxation, 0.26 eV is the correction for the cell's size, mostly for the ions' polarisation beyond it. The motion and its forces are only those within the cell. By the forces that set off that motion, the phonons' mean energy is 54 meV, and so the Huang–Rhys factor is 29. That makes the band 0.68 eV wide at half its height in the cold, and 0.77 eV at 300 K. The two states' parabolas cross 0.07 eV up, which is the classical barrier to capture without light. Any error in HSE06's gap passes into these energies.", "At a charge of +2, 0, −2 and −4 at least one starting structure didn't settle, or rearranged the whole cell, and is left out. At a charge of −2 or above, the vacancy's holes can bond the anions around it in many ways. So further starting structures brought those anions together, or moved one towards the empty site. The most promising new structures, if any, were also relaxed in r²SCAN, and count where it finds them clearly lower. A still lower one isn't ruled out.", "These further numbers aren't settled. A state at a charge of −4 isn't counted, since the whole cell rearranged. If it is counted, then by r²SCAN's own states, at +2, +1, 0, −1, −2 and −4, (−1/−4) lies 1.96 eV above the valence-band top. The formation energy in mid-gap is then 4.32 eV, under the conditions of growth that favour the defect most.", "The remaining notes are on the crystal's structure and ground state.", "Learned potentials relaxed some other structures of this formula and put them higher, and DFT didn't calculate them, so one may still be lower."], "on_the_method": {"known_error": "This sort of defect wasn't checked systematically, but donors' levels deeper than 0.1 eV were 0.4 eV from measured ones on average, and anion vacancies' 0.6 eV; formation energies were 0.5 eV off for Schottky and Frenkel pairs, nearly all in halides, and a like calculation of neutral oxygen vacancies was 0.8 eV off."}}, "run_times": {"this_property": ["Our DFT code, r²SCAN single point (32 atoms, 24 k-points): 14 s on 4 vCPUs (Intel Xeon).", "Our DFT code, HSE06 single point (32 atoms, 45 k-points): 3.2 min on 16 vCPUs (Intel Xeon).", "Our DFT code, r²SCAN single point with band energies (32 atoms, 54 k-points, bands at 4 k-points): 7 s on 16 vCPUs (AMD EPYC).", "Our DFT code, r²SCAN DFPT Γ-point phonons, permittivity and Born charges with their ground state (32 atoms, 24 k-points, further k-points of its own for the field's response): 2.3 min on 16 vCPUs (Intel Xeon).", "pydefect, finite-size charge corrections, 44 runs: 1 to 4 s each on 4 vCPUs (AMD EPYC), summing to 1.8 min.", "Its runs, timed or not, include those on the perfect crystal, and any on an element, but not those behind its hull of competing phases."]}}